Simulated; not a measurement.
{"formula": "C14H12CaN2O10", "space_group": "P-1", "property": "relaxed structure and formation energy", "method": {"name": "r²SCAN+rVV10", "program": "dft", "known_error": "On molecular and organic crystals with hydrogen in our tests, none with a Hubbard U, it put 14 formation energies 0.1 eV per atom below their measured enthalpies, and made volumes 5% too small, on average. Its competing phases and elements may have used any of our builds. Put on one zero, their energies agreed within 0.13 meV per atom in nine of ten, but about one magnetic run in fifty ended in another state."}, "notes": ["The hull is built from a list of measured and predicted phases of these elements, in the same method. Most of those were relaxed by a learned potential and then loosely by DFT, which in a few left the potential's cell as it was.", "The formation energy leaves out zero-point energy, which matters with so much hydrogen.", "An organic compound can lie far above the hull and still keep, since its bonds change only over high barriers.", "The groups are judged by their atoms' distances, and leave out bonds to metals.", "A label such as C1 counts that element's sites, in the structure's order.", "The formation energy is relative to fcc Ca, graphite, O₂ molecules, N₂ molecules and H₂ molecules.", "Our list of phases has no other structure of this formula, so none was compared.", "The gap in r²SCAN+rVV10 is typically 20 to 30% too narrow, by our tests."], "structure": {"cell": {"a": 7.627, "b": 10.001, "c": 10.998, "alpha": 82.48, "beta": 83.14, "gamma": 90.43}, "sites": [["Ca", "2i", 0.2419, 0.4767, 0.041], ["C", "2i", -0.0019, 0.198, 0.5816], ["C", "2i", 0.0255, 0.2455, 0.6913], ["C", "2i", 0.0691, 0.2671, 0.4678], ["C", "2i", 0.125, 0.3635, 0.6894], ["C", "2i", 0.1588, 0.406, 0.8109], ["C", "2i", 0.1688, 0.3845, 0.464], ["C", "2i", 0.1948, 0.4307, 0.5745], ["C", "2i", 0.384, 0.7201, 0.8977], ["C", "2i", 0.3824, 0.9763, 0.8407], ["C", "2i", 0.3982, 0.0428, 0.373], ["C", "2i", 0.4259, 0.0922, 0.7581], ["C", "2i", 0.4445, 0.8497, 0.819], ["C", "2i", 0.4434, 0.1575, 0.2893], ["C", "2i", 0.4641, 0.9179, 0.3501], ["O", "2i", 0.0321, 0.4485, 0.8775], ["O", "2i", 0.1017, 0.2681, 0.1413], ["O", "2i", 0.1776, 0.0874, 0.96], ["O", "2i", 0.2215, 0.6993, 0.9293], ["O", "2i", 0.2792, 0.6154, 0.6605], ["O", "2i", 0.3095, 0.3876, 0.8448], ["O", "2i", 0.3091, 0.9177, 0.0506], ["O", "2i", 0.3372, 0.5812, 0.2037], ["O", "2i", 0.3758, 0.6044, 0.4689], ["O", "2i", 0.4979, 0.6343, 0.9242], ["N", "2i", 0.2813, 0.9936, 0.9586], ["N", "2i", 0.2911, 0.5587, 0.5677], ["H", "2i", 0.0234, 0.7273, 0.8723], ["H", "2i", 0.0275, 0.8102, 0.2202], ["H", "2i", 0.0465, 0.2317, 0.3818], ["H", "2i", 0.0798, 0.8939, 0.4144], ["H", "2i", 0.1434, 0.1912, 0.1017], ["H", "2i", 0.2239, 0.4423, 0.3773], ["H", "2i", 0.2846, 0.6599, 0.2332], ["H", "2i", 0.313, 0.0515, 0.4577], ["H", "2i", 0.3793, 0.1886, 0.782], ["H", "2i", 0.3961, 0.2554, 0.3079], ["H", "2i", 0.4293, 0.8281, 0.4153], ["H", "2i", 0.4654, 0.5942, 0.1998]], "relaxed_in": "r²SCAN+rVV10", "before_relaxation": {"source": "a measured one from the Crystallography Open Database", "space_group": "P-1", "cell": {"a": 7.723, "b": 10.167, "c": 11.195, "alpha": 81.35, "beta": 82.23, "gamma": 89.44}, "sites": [["Ca", "2i", 0.2419, 0.477, 0.0403], ["C", "2i", 0.0035, 0.1996, 0.5963], ["C", "2i", 0.0309, 0.2478, 0.7022], ["C", "2i", 0.0715, 0.2664, 0.483], ["C", "2i", 0.1273, 0.3645, 0.6962], ["C", "2i", 0.1606, 0.4077, 0.8144], ["C", "2i", 0.1673, 0.3826, 0.474], ["C", "2i", 0.193, 0.4297, 0.5806], ["C", "2i", 0.3851, 0.7193, 0.8969], ["C", "2i", 0.3858, 0.9732, 0.843], ["C", "2i", 0.4016, 0.0394, 0.3716], ["C", "2i", 0.4289, 0.0899, 0.7633], ["C", "2i", 0.4444, 0.8488, 0.8186], ["C", "2i", 0.4463, 0.1551, 0.2905], ["C", "2i", 0.4647, 0.9174, 0.3454], ["O", "2i", 0.0345, 0.4506, 0.8802], ["O", "2i", 0.1023, 0.2707, 0.1407], ["O", "2i", 0.1799, 0.0784, 0.9654], ["O", "2i", 0.2244, 0.699, 0.9275], ["O", "2i", 0.2745, 0.6157, 0.6567], ["O", "2i", 0.31, 0.3905, 0.8458], ["O", "2i", 0.3123, 0.9081, 0.0511], ["O", "2i", 0.3331, 0.5779, 0.2012], ["O", "2i", 0.3693, 0.6011, 0.469], ["O", "2i", 0.4986, 0.6346, 0.9242], ["N", "2i", 0.2842, 0.9863, 0.9615], ["N", "2i", 0.2864, 0.5572, 0.5686], ["H", "2i", 0.005, 0.7239, 0.8682], ["H", "2i", 0.012, 0.7997, 0.2213], ["H", "2i", 0.049, 0.2351, 0.4095], ["H", "2i", 0.063, 0.8805, 0.3968], ["H", "2i", 0.14, 0.205, 0.1162], ["H", "2i", 0.215, 0.434, 0.398], ["H", "2i", 0.287, 0.637, 0.225], ["H", "2i", 0.325, 0.0451, 0.4473], ["H", "2i", 0.389, 0.1725, 0.789], ["H", "2i", 0.4072, 0.2396, 0.3082], ["H", "2i", 0.431, 0.8361, 0.4019], ["H", "2i", 0.44, 0.585, 0.1981]]}}, "values": {"formation_energy_eV_per_atom": -0.539, "energy_above_hull_meV_per_atom": 357, "cohesive_energy_eV_per_atom": 5.06, "band_gap_eV": 2.69, "gap_is_direct": true, "least_direct_gap_eV": 2.69, "density_g_per_cm3": 1.64, "volume_Å3_per_atom": 10.58, "magnetic_order": "none", "covalent_groups_of_non_metals_per_formula_unit": {"C7H4NO4": 2, "H2O": 2}, "dimensions_of_bonding": 1, "is_polar": false, "nearest_neighbours_Å": {"O–H": 0.96, "C–H": 1.08, "O–N": 1.22, "C–O": 1.25, "C–C": 1.39, "Ca–O": 2.33}, "neighbours": {"Ca": "8 O at 2.33 to 2.60 Å", "C1, C2, C3, C6, C10, C11, C13 and C14": "1 H at 1.08 to 1.09 Å and 2 C at 1.39 to 1.40 Å (C–C–C 119 to 121°)", "C4 and C12": "3 C at 1.39 to 1.50 Å", "C5 and C8": "2 O at 1.25 to 1.26 Å (123° apart) and 1 C at 1.50 Å", "C7 and C9": "2 C at 1.39 to 1.40 Å and 1 N at 1.46 Å", "O1 and O10": "1 C at 1.25 to 1.26 Å and 2 Ca at 2.33 to 2.60 Å", "O2 and O8": "2 H at 0.96 to 0.98 Å (104 to 107° apart) and 1 Ca at 2.37 to 2.41 Å", "O3, O5, O7 and O9": "1 N at 1.22 to 1.23 Å", "O4 and O6": "1 C at 1.25 to 1.26 Å and 1 Ca at 2.41 to 2.44 Å", "N1 and N2": "2 O at 1.22 to 1.23 Å (124° apart) and 1 C at 1.46 Å", "H1 and H12": "1 O at 0.98 Å, facing 1 O at 1.71 to 1.73 Å (O–H···O 166°)", "H2, H3, H4, H6, H8, H9, H10 and H11": "1 C at 1.08 to 1.09 Å", "H5": "1 O at 0.97 Å, facing 1 O at 1.98 Å (O–H···O 153°)", "H7": "1 O at 0.96 Å, facing 1 O at 3.04 Å (O–H···O 117°, beyond van der Waals contact)"}, "shortest_distances_of_other_pairs_Å": {"Ca–C": 2.85, "Ca–Ca": 3.92}, "lowest_mixture_of_other_formulas": [{"formula": "NH4HCO3", "space_group": "Pccn", "share_of_atoms": 0.513, "formation_energy_eV_per_atom": -0.965, "structure_is_from": "the Materials Project"}, {"formula": "C", "share_of_atoms": 0.282}, {"formula": "CaCO3", "space_group": "Pnma", "share_of_atoms": 0.107, "formation_energy_eV_per_atom": -2.484, "structure_is_from": "the Materials Project"}, {"formula": "CaCO3·6H2O", "space_group": "C2/c", "share_of_atoms": 0.098, "formation_energy_eV_per_atom": -1.38, "structure_is_from": "the Materials Project"}], "energy_above_that_mixture_meV_per_atom": 357}, "measured": ["Measured at 123 K: a = 7.723 Å, b = 10.167 Å, c = 11.195 Å, α = 81.35°, β = 82.23° and γ = 89.44° (Arlin et al., Crystal Growth & Design, 2011; COD 4500453). The relaxed volume is 4.1% smaller. In the measured cell, the relaxed fractional coordinates put every atom but H within 0.18 Å of its measured place, and every H within 0.32 Å. A measured place of H is often rough, above all where it was found with X-rays, which hardly see H and put it too near the atom that it is bonded to."], "notes_on_the_results": {"notes": ["DFT reaches this structure both by itself and after a learned potential has taken the relaxation's first steps. No distortion of lower symmetry was looked for, except any that an order of spins or orbitals brings, so the crystal may be unstable against one.", "Through its 8 O, Ca shares edges with 2 Ca. That count leaves out C and N.", "The strongest bonds, judged by their lengths, form chains, and the shortest contact between those is O–H at 1.98 Å. Between atoms other than H it is O–O at 2.87 Å.", "No moments survive from a start with parallel spins.", "The band gap is direct, at a point near k = (0.01, 0.07, 0.31). The valence bands are as high at Γ, to within 0.01 eV. The conduction bands are as low at the zone-boundary point k = (0, 0, 0.5), to within 0.01 eV. Here k is in the reciprocal axes of the conventional cell."]}, "run_times": {"relaxation_and_ground_state": ["The learned potential PET-MAD, first guess at the structure, which DFT may not use (78 atoms): 51 s on 4 vCPUs (AMD EPYC).", "r²SCAN+rVV10 single point, 2 runs (78 atoms, 12 k-points, spin-polarised): 20 s each on 16 vCPUs (AMD EPYC).", "r²SCAN+rVV10 relaxation, 4 runs (78 atoms): from 30 s (48 k-points, 2 steps) to 56 s (12 k-points, 13 steps) on 16 vCPUs (AMD EPYC), summing to 3.1 min.", "r²SCAN+rVV10 single point with band energies, 2 runs (78 atoms, 12 k-points): 25 s (bands at 30 k-points) and 51 s (bands at 83 k-points) on 16 vCPUs (AMD EPYC).", "Together these used 83 vCPU-minutes."]}}